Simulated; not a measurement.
{"formula": "Sr2CaTaO6", "space_group": "C2/m", "property": "electric field gradients and quadrupole couplings", "method": {"name": "r²SCAN", "program": "dft", "known_error": "In our tests on 74 crystals, none a known magnet or with a U, 83 quadrupole couplings lay typically 10% from the measured ones, but small ones can be far off, and in four salts with nearly degenerate d orbitals Fe's Mössbauer splittings were mostly 1.6 to 3 times too large."}, "notes": ["The gradients are for atoms at rest. Vzz is the tensor's principal value of largest size. A coupling is the size of eQVzz/h, for the isotope's tabulated quadrupole moment Q (Stone, IAEA, INDC(NDS)-0833, 2021). A site's number counts its element's sites in the structure's order.", "Spin–orbit coupling is left out, which can move the gradients at and beside Ta. In our tests it moved some heavy elements' by next to nothing, and Bi's in Bi₂Se₃ by over half.", "The gradients are those of the magnetic state, whose order, uneven filling of the orbitals or slight distortion can give a site a gradient or an asymmetry that the structure's symmetry forbids. Where it makes a site's atoms differ, the largest is given. An NQR line leaves out the hyperfine field of that order, which would split it.", "The remaining notes are on the crystal's structure and ground state.", "r²SCAN can give a metal moments that are too large, or that the real one lacks, and can choose the wrong order."], "caution": "Some of these results are doubtful; see the notes after them.", "values": {"sites": {"Sr": {"Vzz_1e21_V_per_m2": -4.59, "asymmetry": 0.46, "isotope": "87Sr", "quadrupole_coupling_size_MHz": 33.8, "highest_NQR_line_MHz": 5.54}, "Ca": {"Vzz_1e21_V_per_m2": -1.37, "asymmetry": 0.46, "isotope": "43Ca", "quadrupole_coupling_size_MHz": 1.35, "highest_NQR_line_MHz": 0.282}, "Ta": {"Vzz_1e21_V_per_m2": -4.99, "asymmetry": 0.02, "isotope": "181Ta", "quadrupole_coupling_size_MHz": 382, "highest_NQR_line_MHz": 81.9}, "O1": {"Vzz_1e21_V_per_m2": 4.63, "asymmetry": 0.43, "Vzz_axis": "along b", "isotope": "17O", "quadrupole_coupling_size_MHz": 2.86, "highest_NQR_line_MHz": 0.831}, "O2": {"Vzz_1e21_V_per_m2": 2.86, "asymmetry": 0.86, "Vzz_axis": "at 89° to its shortest bond (to Ta)", "isotope": "17O", "quadrupole_coupling_size_MHz": 1.77, "highest_NQR_line_MHz": 0.478}}}, "structure": {"cell": {"a": 10.104, "b": 5.893, "c": 5.895, "beta": 124.76}, "sites": [["Sr", "4i", 0.2471, 0, 0.7289], ["Ca", "2a", 0, 0, 0], ["Ta", "2d", 0, 0.5, 0.5], ["O", "4i", 0.272, 0, 0.1742], ["O", "8j", 0.0552, 0.2646, 0.326]], "relaxed_in": "r²SCAN", "starting_structure": "a calculated one from the Alexandria database"}, "ground_state": {"method": "r²SCAN", "program": "dft", "energy_above_hull_meV_per_atom": 102, "magnetic_order": "ferromagnetic"}, "notes_on_the_results": {"notes": ["By Löwdin's projections, O1's p orbital along the axis of Vzz holds 1.57 electrons, and the two across it 1.67 each on average; O2's p orbital along the axis of Vzz holds 1.60 electrons, and the two across it 1.67 each on average. These counts move charge from anions to cations, so they compare only between sites with like neighbours, and to about 0.03 electron. In our tests an imbalance of under 0.2 electron followed the gradient poorly.", "At Sr, Ca and Ta, a coarser mesh of k-points may change the gradient by up to a quarter, or by 0.04 × 10²¹ V/m² where it is small.", "Where the asymmetry is near 1, Vzz's sign and axis say little.", "The remaining notes are on the crystal's structure and ground state.", "The crystal's carriers and moments are those of holes in its anions' p bands. A functional without exact exchange spreads such holes too far, and so can a hybrid on the same symmetric structure. A real crystal would probably trap them, on single anions or in bonds between two, and not be a magnetic metal."]}, "run_times": {"this_property": ["r²SCAN single point with electric field gradients, 2 runs (10 atoms, spin-polarised): 75 s (11×11×11 k-mesh) and 95 s (14×14×14 k-mesh) on 16 vCPUs (Intel Xeon).", "r²SCAN single point (10 atoms, 576 k-points, spin-polarised): 36 s on 16 vCPUs (Intel Xeon).", "Together these used 55 vCPU-minutes."]}}